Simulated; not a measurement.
{"formula": "As", "space_group": "P-3m1", "property": "Bader charges", "method": {"name": "r²SCAN+rVV10, with Bader's analysis of the density", "program": "our DFT code", "known_error": "In our tests on over 100 crystals, our DFT code's and VASP's mean charges of an element differed by 0.01 e in the median, and by about 0.3 e at most, in perchlorates, where our DFT code's match a calculation with all the electrons."}, "notes": ["A Bader charge is not an oxidation state: in a salt it's usually smaller, and in an alloy it also counts how the atoms share the space.", "Our own script averages the atoms' charges, and gives any maximum of the density on a bond between two like atoms of a non-metal or metalloid to those atoms.", "Electrons between the atoms, as in an electride, count as an atom's unless the density has a maximum there."], "values": {"mean_charges_e": {"As": 0.0}, "mean_basin_volumes_Å3": {"As": 25.3}}, "structure": {"cell": {"a": 3.586, "c": 4.535}, "sites": [["As", "2d", "1/3", "2/3", 0.1506]], "relaxed_in": "r²SCAN+rVV10", "starting_structure": "a calculated one from the Alexandria database"}, "ground_state": {"method": "r²SCAN+rVV10", "program": "our DFT code", "energy_above_hull_meV_per_atom": 6, "magnetic_order": "none"}, "notes_on_the_results": {"notes": ["The remaining notes are on the crystal's structure and ground state.", "The crystal lies 6 meV per atom above another structure of this formula, a measured one (COD 9013006) in space group Cmce."]}, "run_times": {"this_property": ["Our DFT code, r²SCAN+rVV10 single point with Bader charges (2 atoms, 4,500 k-points): 14 s on 4 vCPUs (Intel Xeon)."]}}